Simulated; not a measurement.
{"formula": "HfNCl", "space_group": "R-3m", "property": "electronic permittivity and Born charges", "method": {"name": "HSE06 perturbation theory, with the ions held, on the structure from r²SCAN+rVV10", "program": "dft", "known_error": "In our tests of HSE06 on 19 crystals without moments, the electronic permittivity was typically 2% from the measured one, and at worst 35% too low."}, "notes": ["The indices and the reflectance, at normal incidence, hold well below the gap and above the vibrations, and the polarisability is by Clausius and Mossotti's relation. A single permittivity is a mean over directions, and the single index and the reflectance follow from the mean electronic permittivity. The principal indices are listed lowest first, and the birefringence is their spread.", "Tensors have x along a and y in the plane of a and b, and a Born tensor is that of the atom at its site's listed position, with a row for each direction of the field.", "The structure's stability wasn't tested in HSE06.", "The values leave out spin–orbit coupling.", "The remaining notes are on the crystal's structure and ground state.", "The gap in r²SCAN+rVV10 is typically 20 to 30% too narrow, by our tests."], "caution": "Some of these results are doubtful; see the notes after them.", "structure": {"cell": {"a": 3.565, "c": 27.67}, "sites": [["Hf", "6c", 0, 0, 0.1196], ["N", "6c", 0, 0, 0.1976], ["Cl", "6c", 0, 0, 0.3878]], "relaxed_in": "r²SCAN+rVV10", "starting_structure": "a calculated one from the Materials Project"}, "values": {"electronic_permittivity": 4.64, "refractive_index": 2.15, "principal_refractive_indices": [1.949, 2.248, 2.248], "birefringence": 0.299, "reflectance_below_the_gap": 0.134, "electronic_polarisability_Å3_per_formula_unit": 6.64, "electronic_permittivity_tensor": [[5.06, 0, 0], [0, 5.06, 0], [0, 0, 3.8]], "born_charges_e": [{"site": "Hf", "mean": 4.18, "tensor": [[4.91, 0, 0], [0, 4.91, 0], [0, 0, 2.74]]}, {"site": "N", "mean": -3.0, "tensor": [[-3.63, 0, 0], [0, -3.63, 0], [0, 0, -1.74]]}, {"site": "Cl", "mean": -1.18, "tensor": [[-1.28, 0, 0], [0, -1.28, 0], [0, 0, -1.0]]}]}, "ground_state": {"method": "r²SCAN+rVV10", "program": "dft", "energy_above_hull_meV_per_atom": 0, "magnetic_order": "none"}, "notes_on_the_results": {"notes": ["Those differ slightly, which adds to the error of any difference between the runs, and can by itself fail a check.", "The field's first k-mesh was too coarse, so HSE06's response is from a finer one."]}, "run_times": {"this_property": ["HSE06 single point (6 atoms, 49 k-points): 6 s on 16 vCPUs (Intel Xeon).", "HSE06 DFPT permittivity and Born charges with their ground state (6 atoms, 49 k-points): 5.6 min on 16 vCPUs (Intel Xeon).", "HSE06 DFPT permittivity and Born charges with their ground state (6 atoms, 169 k-points, further k-points of its own for the field's response): 33 s on 16 vCPUs (AMD EPYC).", "Together these used 1.7 vCPU-hours."]}}